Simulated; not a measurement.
{"formula": "Ti3Zn2In2", "space_group": "Cmmm", "property": "relaxed structure and formation energy", "method": {"name": "r²SCAN", "program": "dft", "known_error": "On alloys and other crystals with few anions or none in our tests, it missed measured formation enthalpies by 0.05 eV per atom and volumes by 1.5% on average. Its competing phases and elements may have used any of our builds. Put on one zero, their energies agreed within 0.13 meV per atom in nine of ten, but about one magnetic run in fifty ended in another state."}, "notes": ["A learned potential took the relaxation's first steps, and DFT finished it. No distortion of lower symmetry was looked for, except any that an order of spins or orbitals brings, so the crystal may be unstable against one.", "The hull is built from a list of measured and predicted phases of these elements, in the same method. Most of those were relaxed by a learned potential and then loosely by DFT, which in a few left the potential's cell as it was.", "In our tests the cohesive energies of 22 transition metals missed by 0.4 eV per atom on average, and a compound carries its elements' errors in proportion.", "The states at the Fermi level are averaged over about 0.1 eV.", "A label such as Ti1 counts that element's sites, in the structure's order.", "The formation energy is relative to ω-Ti (lower in r²SCAN than its usual form), hcp Zn and tetragonal In.", "Our list of phases has no other structure of this formula, so none was compared.", "r²SCAN can give a metal moments that are too large, or that the real one lacks, and can choose the wrong order."], "structure": {"cell": {"a": 4.255, "b": 19.197, "c": 2.972}, "sites": [["Ti", "2a", 0, 0, 0], ["Ti", "4i", 0, 0.1584, 0], ["Zn", "4j", 0, 0.2815, 0.5], ["In", "4j", 0, 0.4209, 0.5]], "relaxed_in": "r²SCAN", "before_relaxation": {"source": "a calculated one from the Alexandria database", "space_group": "Cmmm", "cell": {"a": 4.263, "b": 19.344, "c": 2.975}, "sites": [["Ti", "2a", 0, 0, 0], ["Ti", "4i", 0, 0.1575, 0], ["Zn", "4j", 0, 0.2816, 0.5], ["In", "4j", 0, 0.4215, 0.5]]}}, "values": {"formation_energy_eV_per_atom": -0.255, "energy_above_hull_meV_per_atom": 24, "cohesive_energy_eV_per_atom": 3.37, "band_gap_eV": 0.0, "states_at_fermi_level_per_eV_per_atom": 0.47, "unenhanced_sommerfeld_coefficient_mJ_per_K2_per_mol_of_atoms": 1.11, "density_g_per_cm3": 6.89, "volume_Å3_per_atom": 17.34, "magnetic_order": "antiferromagnetic", "kind_of_order_is_decided_in_this_method": true, "net_moment_μB_per_formula_unit": 0.0, "dimensions_of_bonding": 3, "is_polar": false, "nearest_neighbours_Å": {"Zn–Zn": 2.45, "Zn–In": 2.68, "Ti–Zn": 2.79, "Ti–Ti": 2.97}, "neighbours": {"Ti1": "4 Ti (2 at 2.97 and 2 at 3.04 Å) and 8 In at 3.01 Å [cuboctahedron]", "Ti2": "6 Zn (2 at 2.79 and 4 at 2.84 Å), 3 Ti (2 at 2.97 and 1 at 3.04 Å) and 4 In at 3.01 Å", "Zn": "4 Zn (2 at 2.45 and 2 at 2.97 Å), 1 In at 2.68 Å and 6 Ti (2 at 2.79 and 4 at 2.84 Å)", "In": "1 Zn at 2.68 Å, 3 In (2 at 2.97 and 1 at 3.04 Å) and 8 Ti at 3.01 Å [cuboctahedron]"}, "lowest_mixture_of_other_formulas": [{"formula": "Ti2ZnIn", "space_group": "P4/mmm", "share_of_atoms": 0.623, "formation_energy_eV_per_atom": -0.283, "structure_is_from": "Alexandria"}, {"formula": "TiZn2", "space_group": "P6_3/mmc", "share_of_atoms": 0.195, "formation_energy_eV_per_atom": -0.29, "structure_is_from": "the Materials Project"}, {"formula": "Ti2In5", "space_group": "P4/mbm", "share_of_atoms": 0.182, "formation_energy_eV_per_atom": -0.251, "structure_is_from": "the Materials Project"}], "energy_above_that_mixture_meV_per_atom": 24}, "notes_on_the_results": {"notes": ["The relaxed crystal is itself among the listed phases, one from Alexandria."]}, "run_times": {"relaxation_and_ground_state": ["The learned potential PET-MAD, first guess at the structure, which DFT may not use (7 atoms): 15 s on 4 vCPUs (Intel Xeon).", "r²SCAN single point, 9 runs (7 atoms): from 9 s (378 k-points, light settings) to 32 s (352 k-points, spin-polarised, light settings) on 4 vCPUs (AMD EPYC), summing to 3.2 min.", "r²SCAN single point, 10 runs (spin-polarised): from 14 s (14 atoms, 216 k-points, light settings) to 53 s (28 atoms, 144 k-points, light settings) on 16 vCPUs, summing to 4.1 min.", "r²SCAN relaxation, 2 runs (spin-polarised): 15 s (7 atoms, 320 k-points, 5 steps) and 20 s (14 atoms, 160 k-points, 4 steps) on 16 vCPUs (AMD EPYC).", "r²SCAN single point with band energies (14 atoms, 360 k-points, bands at 268 k-points, spin-polarised): 59 s on 16 vCPUs (Intel Xeon).", "Together these used 1.7 vCPU-hours."]}}